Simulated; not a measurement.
{"formula": "Y3ScO6", "space_group": "Ia-3", "property": "band gap", "method": {"name": "HSE06, without phonons or spin–orbit coupling, but for the values that name the coupling", "program": "dft"}, "notes": ["Coordinates of k are in the reciprocal axes of the conventional cell."], "caution": "The crystal's structure or ground state is in some doubt; see the notes after the results.", "values": {"band_gap_eV": 5.37, "gap_type": "direct", "valence_top_at": "Γ", "conduction_bottom_at": "Γ", "least_direct_gap_eV": 5.37, "band_gap_with_spin_orbit_eV": 5.36}, "structure": {"cell": {"a": 10.421}, "sites": [["Y", "24d", 0.2856, 0, 0.25], ["Sc", "8a", 0, 0, 0], ["O", "48e", 0.0921, 0.1357, 0.6277]], "relaxed_in": "r²SCAN", "starting_structure": "an ordered model of a disordered alloy, made by putting other elements into a structure from the Materials Project or the Crystallography Open Database and relaxing it with the learned potential PET-OMat"}, "ground_state": {"method": "r²SCAN", "program": "dft", "energy_above_hull_meV_per_atom": 29, "band_gap_eV": 4.33, "magnetic_order": "none"}, "notes_on_the_results": {"notes": ["The valence bands are as high at a point near k = (0.27, 0, 0), to within 0.01 eV.", "The gap with spin–orbit coupling is HSE06's, less the 0.01 eV that the coupling takes from the gap in r²SCAN on this structure.", "The remaining notes are on the crystal's structure and ground state.", "The crystal lies 29 meV per atom above another structure of this formula, one built by analogy with a form of Ho₃ScO₆, in space group R-3."], "on_the_method": {"known_error": "In our tests on crystals other than halides to which it gave 4 to 6 eV, HSE06 missed 14 measured band gaps by 0.4 eV on average, nearly always too narrow, and 28 edges of absorption by as much, either way."}}, "run_times": {"this_property": ["HSE06 single point with band energies (40 atoms, 2×2×2 k-mesh, bands at 2 k-points): 37 s on 16 vCPUs (AMD EPYC).", "r²SCAN+SOC single point with band energies (40 atoms, 3×3×3 k-mesh, with a search for the band edges over many further k-points): 25 s on 16 vCPUs (AMD EPYC).", "Together these used 17 vCPU-minutes.", "Of these, the runs added for a study of the band edges with spin–orbit coupling (methods run: r²SCAN+SOC) used 6.7 vCPU-minutes.", "A calculation may also rest on runs that weren't added for it."]}}